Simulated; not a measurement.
{"formula": "RbKBiF6", "space_group": "P-31c", "property": "a calculation that gave no result", "of": {"calculation": "a fit to the energies of spin orders", "settings": {"transition": "Curie"}}, "method": {"name": "a fit to the energies of spin orders, for the crystal as relaxed in r²SCAN", "program": "The DFT code for the ground state"}, "notes": ["The remaining notes are on the crystal's structure and ground state.", "r²SCAN can choose the wrong magnetic order, or give one to a crystal that really has none."], "caution": "The crystal's structure or ground state is in some doubt; see the notes after the results.", "structure": {"cell": {"a": 6.573, "c": 10.439}, "sites": [["Rb", "2b", 0, 0, 0], ["K", "2c", "1/3", "2/3", 0.25], ["Bi", "2d", "2/3", "1/3", 0.25], ["F", "12i", 0.0584, 0.3961, 0.6383]], "relaxed_in": "r²SCAN", "starting_structure": "a calculated one from the Alexandria database"}, "ground_state": {"method": "r²SCAN", "program": "dft", "energy_above_hull_meV_per_atom": 82, "magnetic_order": "ferromagnetic", "kind_of_order_is_decided_in_this_method": false}, "notes_on_the_results": {"notes": ["The calculation in r²SCAN gave no ordering temperature. The couplings were to be fitted to the energies of collinear orders. 11 runs were made, in cells of up to 18 atoms, of which 9 are left out, for moments that changed their sizes or directions. The k-meshes have 48 points. That leaves too few to fix the couplings, so there are no values. Spins that turn over or change size with their order don't follow a Heisenberg model.", "The remaining notes are on the crystal's structure and ground state.", "The magnetic order is undecided, since a rougher run with opposed spins, which are slight within the atomic spheres, ended near or below parallel spins and wasn't followed up.", "In r²SCAN, a gap as narrow as this crystal's is often half the real one, or less.", "By the formula's charges, its Bi has a partly filled s shell, so in the real crystal those ions may split into two valences, and have no moments. In our tests the lowest forms of BaBiO₃, SrBiO₃ and BiO₂ had two Bi sites and no moments."]}, "run_times": {"this_calculation": ["r²SCAN single point, 6 runs (18 atoms, 48 k-points, spin-polarised): 32 to 52 s each on 4 vCPUs (Intel Xeon), summing to 4.4 min.", "r²SCAN single point, 5 runs (18 atoms, 48 k-points, spin-polarised): 8 to 33 s each on 16 vCPUs (Intel Xeon), summing to 84 s.", "Together these used 40 vCPU-minutes."]}}